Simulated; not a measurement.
{"formula": "Ba6Sn2NF", "space_group": "Fm-3m", "property": "surface energy and work function", "of": {"face": "(1 1 1)", "termination": "half a plane of F, with Ba3Sn at 1.62 Å beneath it as cut"}, "method": {"name": "r²SCAN+rVV10 on a slab", "program": "dft", "known_error": "In our r²SCAN tests, work functions were 0.2 eV too low on average and up to 0.7 (37 faces of 16 crystals), and five elements' mean surface energies within 21% of measurement; compounds' are untested."}, "notes": ["The surface stress is rough: in our test on one face of a metal, it went from 0.8 to 1.9 N/m with the mesh and the thickness.", "The cut leaves half of one plane on each side, and a face that ends in a whole plane can have very different values.", "The cut breaks 11.5 Ba–Sn (3.89 Å) and 5.7 Ba–F (2.83 Å) bonds per nm², for the two new faces together.", "The slab is bare and stoichiometric. A learned potential (PET-OMat) chose its cut and starting positions, from which r²SCAN+rVV10 relaxed it, with its middle held. A reconstruction may have been missed, and no other thickness was tried.", "The values leave out spin–orbit coupling."], "caution": "The crystal's structure or ground state is in some doubt; see the notes after the results.", "values": {"surface_energy_J_per_m2": 0.62, "work_function_eV": 2.42, "tensile_surface_stress_averaged_over_directions_N_per_m": 0.2, "outer_atoms_move_out_from_slab_middle_A": {"F": -0.35}}, "structure": {"cell": {"a": 10.99}, "sites": [["Ba", "24e", 0.2427, 0, 0], ["Sn", "8c", 0.25, 0.25, 0.25], ["N", "4a", 0, 0, 0], ["F", "4b", 0.5, 0.5, 0.5]], "relaxed_in": "r²SCAN+rVV10", "starting_structure": "a calculated one from the Alexandria database", "slab": {"atoms": 40, "thickness_A": 12.7, "surface_cell": {"a": 7.77, "b": 13.46, "gamma": 90.0}}}, "ground_state": {"method": "r²SCAN+rVV10", "program": "dft", "energy_above_hull_meV_per_atom": 0, "magnetic_order": "none"}, "notes_on_the_results": {"notes": ["The slab has a gap of 0.11 eV, at whose middle the Fermi level is taken.", "Another cut of this face gives 0.65 J/m², as the mean of its two sides.", "The remaining notes are on the crystal's structure and ground state.", "The ground state's bands, in r²SCAN+rVV10, touch or overlap only slightly, and that functional can close a real gap."]}, "run_times": {"this_property": ["The learned potential PET-OMat, first guess at the structure, which DFT may not use (10 atoms): 9 s on 4 vCPUs (AMD EPYC).", "The learned potential PET-OMat, screening and relaxations of candidate slabs, 3 runs (at most 112 atoms): from 78 s (1 face) to 3.9 min (8 faces) on 16 vCPUs (AMD EPYC), summing to 7.2 min.", "r²SCAN+rVV10 relaxation in a fixed cell, 4 runs (cell with vacuum, 5 steps): from 11 s (20 atoms, 25 k-points) to 75 s (40 atoms, 15 k-points) on 16 vCPUs, summing to 3.0 min.", "r²SCAN+rVV10 single point, 5 runs: from 24 s (20 atoms, 49 k-points, cell with vacuum) to 2.0 min (20 atoms, 385 k-points) on 16 vCPUs (Intel Xeon), summing to 5.7 min.", "r²SCAN+rVV10 single point, 3 runs (10 atoms): from 47 s (539 k-points) to 3.2 min (595 k-points) on 4 vCPUs (Intel Xeon), summing to 5.8 min.", "r²SCAN+rVV10 single point with band energies (40 atoms, 35 k-points, bands at 14 k-points, cell with vacuum): 2.4 min on 16 vCPUs (Intel Xeon).", "Together these used 5.3 vCPU-hours.", "These runs were for 4 cuts of its faces together."]}}